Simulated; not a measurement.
{"material": "amorphous SiO₂/largely crystalline HfO₂ with an oxide layer of 50% Nb and 50% Ti", "family": "dipole layers between amorphous silica and largely crystalline hafnia", "design": {"dopant": "Nb", "codopant": "Ti", "share": 50}, "added_cations_1e14_per_cm2": {"Nb": 3.63, "Ti": 3.63}, "method": "Learned potentials made this structure. NEP89 quenched the two films, and PET-MAD relaxed them, and then, with every mass set to 25 u, melted the middle of the stack at 5000 K, held it at 3200 K for 4.5 ps, cooled it to 1400 K in 9 ps and then to 100 K, and relaxed it. r²SCAN at 500 eV (PAW, Γ point, dipole correction) then relaxed it for up to 12 steps, towards 0.12 eV/Å. Atoms tagged 0 stayed where the potentials put them, and those tagged 2 moved as one body. The undoped stacks' and crystalline oxides' values were calculated beforehand in the DFT code, with the same PAW files. A threshold shift is the vacuum step of a blank, which is the same stack with a layer of HfO₂, less this stack's.", "check_against_measurements": "This method missed its check: for six elements, differences between mean shifts were 0.32 V off, where 0.25 was allowed and predicting no change gives 0.44. That supports a large change's direction, and not its size. The other quantities are unchecked. No measured shift was compared for Nb. Measured with Ti alone, in other stacks: about +0.25 V for 1 nm of its oxide (Maeng et al., Applied Physics Letters 96, 082905, 2010).", "limits": "There is no silicon channel, gate metal or fixed charge, and the layer was put at the interface by hand. The potentials have no explicit long-range electrostatics. PET-MAD's energies favour large dipoles more than r²SCAN's do, so it probably exaggerates differences between layers. The slab's free faces can set its gap. The melt's height is fixed by an assumed volume for each oxide, which the added thickness mostly repeats.", "note": "This is one small glass. Its step scatters from glass to glass by 0.6 to 1.2 V, depending on the layer, so only the mean of many is a prediction. A state's shares are as the DFT code divides it among the atoms, and another division would give other shares.", "zero_of_the_shifts": "The blank only adds HfO₂ to HfO₂, which should shift nothing, yet its vacuum step lies 0.26 ± 0.05 V from that of the stack with no layer, for an unknown cause. So the zero of these shifts is unsure by about that much, and those from the blank were mostly more negative than the measured ones. This layer's mean shift is negative from the blank and positive from the stack with no layer, so the calculation doesn't show which way it moves a threshold.", "threshold_shift_of_all_cells_V": {"mean": -0.101, "standard_error": 0.06, "cells": 127, "mean_from_the_stack_with_no_layer": 0.162}, "r2SCAN": {"vacuum_step_hafnia_less_silica_eV": -0.048, "slab_gap_eV": 3.107, "highest_filled_state_shares": {"O": 0.95, "Si": 0.0, "Hf": 0.05, "Nb": 0.0, "Ti": 0.0}, "lowest_empty_state_shares": {"O": 0.23, "Si": 0.02, "Hf": 0.0, "Nb": 0.1, "Ti": 0.65}, "threshold_shift_V": -1.612, "largest_force_left_eV_per_angstrom": 0.041, "dopants": {"Nb": {"effective_coordination_number": 4.31, "oxygen_bond_angstrom": 1.883, "share_of_its_oxygens_on_Si": 0.29, "share_of_its_oxygens_on_Hf": 0.35}, "Ti": {"effective_coordination_number": 4.96, "oxygen_bond_angstrom": 1.892, "share_of_its_oxygens_on_Si": 0.2, "share_of_its_oxygens_on_Hf": 0.5}}, "Si_O_Si_bridges": 42, "oxygens_on_one_Si": 11, "O_O_bonds": 0}, "structure_from_the_learned_potentials": {"cell_angstrom": [10.5, 10.5, 29.0], "elements": "O O O O O O Si O O O O Si O Si O O O O O O Si Si O O O Si O O Si Si O O Si O O O Si Si O O O Si O Si O Si O O O O O Si Si Si O O Si Si O Si O Si O Si O O O Si O O O Si O Hf Hf O O Hf O Hf Hf O O Hf O O Hf O O O O O Hf Hf Hf O O O O O O Hf O Hf O O O Hf O Hf O Hf Hf Hf O O Hf O O O O O O Hf O O O O O O O O Hf O O O Hf Hf O O Hf Hf O O O O O O O Nb Nb O Ti O O O Ti Ti Nb Nb O Ti O O O O O O O O", "tags": "01110010100100101010101110010100001011001011010001100111001001001101110112221122112222222111111122212222122211122111112121111222112112212122211111111111111111111111111111", "positions_angstrom": [[5.513, 0.102, 5.335], [9.891, 0.922, 9.84], [10.16, 6.004, 11.963], [6.02, 7.206, 10.48], [1.048, 9.253, 6.099], [4.401, 6.578, 8.223], [4.297, 3.254, 9.282], [0.268, 1.223, 5.294], [5.486, 1.033, 12.199], [9.171, 1.807, 7.28], [7.974, 6.078, 5.166], [5.288, 2.646, 12.25], [6.774, 4.021, 6.144], [9.333, 6.546, 7.908], [7.986, 1.177, 11.755], [2.059, 8.61, 8.412], [0.224, 0.546, 12.317], [5.366, 3.629, 8.226], [9.57, 6.528, 9.498], [2.837, 3.448, 8.786], [5.062, 7.705, 9.236], [8.251, 4.642, 5.945], [9.416, 3.691, 16.449], [7.677, 6.809, 12.526], [6.663, 3.446, 12.498], [6.03, 10.327, 8.349], [4.247, 4.987, 6.181], [6.327, 0.368, 9.81], [10.263, 1.562, 8.433], [2.296, 8.625, 10.017], [8.074, 7.434, 7.353], [4.642, 2.486, 5.927], [9.298, 1.867, 5.66], [9.106, 3.44, 5.223], [0.148, 7.558, 18.287], [2.879, 0.58, 5.834], [6.716, 0.301, 11.396], [0.306, 6.265, 10.543], [4.71, 0.629, 7.809], [7.489, 8.835, 5.239], [4.106, 3.191, 13.137], [4.408, 0.924, 6.219], [1.332, 7.496, 10.627], [2.809, 2.422, 13.772], [7.22, 0.104, 7.296], [5.591, 8.592, 14.778], [5.75, 8.758, 8.112], [9.016, 5.047, 7.334], [2.831, 7.26, 6.278], [1.469, 2.338, 10.739], [2.073, 9.934, 10.922], [1.318, 0.357, 6.215], [1.547, 7.996, 7.005], [1.396, 3.517, 9.643], [7.045, 9.398, 14.98], [1.266, 5.027, 10.109], [7.268, 7.373, 5.92], [4.265, 6.544, 6.601], [7.006, 9.27, 11.722], [5.257, 3.793, 6.613], [1.049, 0.831, 7.752], [6.492, 7.762, 11.995], [5.643, 7.14, 5.959], [7.098, 10.354, 5.684], [4.781, 3.018, 10.707], [3.891, 8.381, 10.111], [0.276, 7.023, 7.288], [0.007, 1.664, 11.186], [5.457, 7.953, 13.254], [0.223, 3.124, 8.647], [8.124, 0.929, 5.022], [1.697, 10.34, 12.476], [2.155, 2.086, 20.021], [0.372, 1.899, 23.547], [0.372, 7.154, 23.546], [5.625, 3.052, 23.969], [7.305, 2.602, 18.427], [5.449, 3.469, 18.483], [9.126, 8.303, 23.97], [9.123, 9.739, 22.442], [0.442, 0.932, 19.867], [7.873, 5.208, 18.13], [2.117, 8.301, 23.972], [7.372, 7.155, 23.55], [7.372, 0.65, 21.961], [3.871, 0.649, 21.959], [2.122, 4.488, 22.449], [5.622, 8.303, 23.978], [9.122, 5.861, 23.919], [5.729, 4.74, 20.132], [3.826, 2.234, 18.065], [5.97, 1.325, 16.333], [3.984, 0.645, 16.408], [1.98, 8.606, 18.274], [7.352, 1.011, 19.826], [3.986, 7.782, 18.442], [7.376, 3.376, 22.154], [3.872, 5.901, 21.964], [0.375, 5.892, 21.966], [2.129, 10.484, 17.024], [0.374, 3.366, 22.156], [3.872, 7.152, 23.55], [5.619, 0.612, 23.916], [2.121, 9.737, 22.44], [5.659, 7.32, 20.186], [0.372, 8.616, 22.147], [2.125, 5.859, 23.92], [5.624, 4.492, 22.444], [5.83, 4.554, 16.706], [3.85, 0.854, 19.812], [9.041, 4.755, 20.321], [5.622, 9.74, 22.446], [9.126, 4.49, 22.448], [7.376, 6.13, 19.884], [8.998, 7.35, 20.148], [5.526, 2.001, 20.033], [2.103, 3.599, 18.558], [5.569, 9.951, 20.377], [2.12, 3.048, 23.977], [9.19, 2.009, 19.969], [3.872, 3.375, 22.16], [0.371, 4.721, 18.535], [2.052, 7.273, 19.903], [3.83, 6.24, 19.847], [1.721, 4.01, 16.491], [9.121, 0.609, 23.914], [3.873, 8.623, 22.161], [0.372, 0.642, 21.962], [4.437, 10.188, 18.224], [9.06, 10.018, 20.339], [7.371, 5.902, 21.966], [0.467, 2.112, 18.106], [8.996, 8.785, 18.75], [9.122, 3.051, 23.974], [5.62, 5.861, 23.918], [0.455, 1.66, 15.308], [7.372, 1.906, 23.543], [0.31, 6.175, 19.86], [7.371, 8.623, 22.159], [2.121, 0.607, 23.912], [3.871, 1.902, 23.545], [9.168, 3.517, 18.476], [2.186, 10.0, 20.138], [3.252, 2.018, 15.254], [0.18, 9.989, 18.44], [10.366, 9.471, 15.746], [10.465, 6.792, 14.538], [7.139, 7.539, 18.144], [1.664, 9.095, 13.488], [6.819, 6.078, 16.617], [7.524, 0.602, 15.732], [7.938, 6.085, 15.192], [8.293, 2.678, 12.819], [8.111, 1.686, 14.36], [1.549, 3.428, 13.688], [8.888, 0.728, 16.948], [0.996, 8.285, 15.032], [5.602, 8.753, 18.904], [9.108, 6.003, 13.562], [0.418, 3.518, 15.356], [2.121, 4.792, 20.338], [0.347, 0.517, 16.713], [5.609, 7.37, 15.853], [7.221, 9.962, 18.474], [2.072, 7.889, 16.358], [4.46, 9.665, 15.153], [3.779, 4.811, 18.433], [9.675, 2.961, 11.63], [2.679, 1.024, 12.94], [9.275, 4.172, 13.839]]}, "structure_after_r2SCAN": {"cell_angstrom": [10.5, 10.5, 29.0], "elements": "O O O O O O Si O O O O Si O Si O O O O O O Si Si O O O Si O O Si Si O O Si O O O Si Si O O O Si O Si O Si O O O O O Si Si Si O O Si Si O Si O Si O Si O O O Si O O O Si O Hf Hf O O Hf O Hf Hf O O Hf O O Hf O O O O O Hf Hf Hf O O O O O O Hf O Hf O O O Hf O Hf O Hf Hf Hf O O Hf O O O O O O Hf O O O O O O O O Hf O O O Hf Hf O O Hf Hf O O O O O O O Nb Nb O Ti O O O Ti Ti Nb Nb O Ti O O O O O O O O", "tags": "01110010100100101010101110010100001011001011010001100111001001001101110112221122112222222111111122212222122211122111112121111222112112212122211111111111111111111111111111", "positions_angstrom": [[5.513, 0.102, 5.335], [9.88, 0.91, 9.825], [10.069, 5.954, 11.974], [5.975, 7.136, 10.456], [1.048, 9.253, 6.099], [4.401, 6.578, 8.223], [4.294, 3.228, 9.279], [0.268, 1.223, 5.294], [5.449, 0.929, 12.209], [9.171, 1.807, 7.28], [7.974, 6.078, 5.166], [5.213, 2.536, 12.256], [6.774, 4.021, 6.144], [9.333, 6.546, 7.908], [7.973, 1.057, 11.743], [2.059, 8.61, 8.412], [0.171, 0.524, 12.31], [5.366, 3.629, 8.226], [9.548, 6.521, 9.496], [2.837, 3.448, 8.786], [5.046, 7.705, 9.234], [8.251, 4.642, 5.945], [9.179, 3.402, 16.429], [7.548, 6.692, 12.543], [6.594, 3.351, 12.46], [6.03, 10.327, 8.349], [4.247, 4.987, 6.181], [6.321, 0.328, 9.818], [10.263, 1.562, 8.433], [2.266, 8.593, 10.025], [8.074, 7.434, 7.353], [4.642, 2.486, 5.927], [9.298, 1.867, 5.66], [9.106, 3.44, 5.223], [-0.155, 7.275, 18.297], [2.879, 0.58, 5.834], [6.684, 0.206, 11.409], [0.255, 6.236, 10.576], [4.71, 0.629, 7.809], [7.489, 8.835, 5.239], [4.043, 3.065, 13.172], [4.408, 0.924, 6.219], [1.297, 7.461, 10.622], [2.732, 2.297, 13.811], [7.22, 0.104, 7.296], [5.379, 8.39, 14.742], [5.75, 8.758, 8.112], [9.016, 5.047, 7.334], [2.831, 7.26, 6.278], [1.432, 2.334, 10.746], [2.008, 9.891, 10.924], [1.318, 0.357, 6.215], [1.547, 7.996, 7.005], [1.386, 3.509, 9.646], [6.817, 9.22, 14.939], [1.228, 5.012, 10.115], [7.268, 7.373, 5.92], [4.265, 6.544, 6.601], [6.94, 9.169, 11.728], [5.257, 3.793, 6.613], [1.049, 0.831, 7.752], [6.395, 7.669, 11.99], [5.643, 7.14, 5.959], [7.098, 10.354, 5.684], [4.73, 2.901, 10.7], [3.871, 8.379, 10.106], [0.276, 7.023, 7.288], [-0.029, 1.649, 11.187], [5.288, 7.839, 13.178], [0.232, 3.12, 8.626], [8.124, 0.929, 5.022], [1.615, 10.269, 12.482], [1.847, 1.801, 20.039], [0.056, 1.623, 23.555], [0.057, 6.878, 23.553], [5.309, 2.776, 23.977], [7.003, 2.339, 18.431], [5.145, 3.2, 18.485], [8.81, 8.028, 23.978], [8.807, 9.463, 22.449], [0.133, 0.638, 19.874], [7.645, 4.959, 18.112], [1.801, 8.025, 23.979], [7.056, 6.879, 23.558], [7.056, 0.374, 21.969], [3.556, 0.374, 21.966], [1.806, 4.212, 22.456], [5.307, 8.027, 23.986], [8.807, 5.585, 23.927], [5.435, 4.464, 20.129], [3.53, 1.957, 18.079], [5.72, 1.078, 16.323], [3.73, 0.389, 16.416], [1.662, 8.33, 18.305], [7.055, 0.755, 19.841], [3.675, 7.523, 18.477], [7.06, 3.1, 22.162], [3.556, 5.625, 21.971], [0.06, 5.616, 21.974], [1.858, 10.254, 16.99], [0.058, 3.091, 22.164], [3.556, 6.876, 23.558], [5.304, 0.336, 23.923], [1.805, 9.461, 22.448], [5.372, 7.046, 20.181], [0.056, 8.34, 22.155], [1.809, 5.583, 23.928], [5.308, 4.216, 22.452], [5.575, 4.338, 16.722], [3.549, 0.58, 19.821], [8.728, 4.472, 20.323], [5.306, 9.464, 22.454], [8.81, 4.214, 22.455], [7.083, 5.835, 19.887], [8.683, 7.077, 20.155], [5.221, 1.733, 20.036], [1.811, 3.32, 18.586], [5.238, 9.675, 20.384], [1.804, 2.773, 23.984], [8.895, 1.735, 19.954], [3.557, 3.099, 22.167], [0.071, 4.425, 18.554], [1.738, 6.988, 19.904], [3.528, 5.967, 19.86], [1.469, 3.746, 16.524], [8.805, 0.333, 23.922], [3.557, 8.347, 22.169], [0.056, 0.367, 21.97], [4.163, 9.93, 18.216], [8.788, 9.747, 20.341], [7.055, 5.626, 21.974], [0.184, 1.816, 18.109], [8.698, 8.506, 18.765], [8.807, 2.775, 23.982], [5.305, 5.585, 23.926], [0.242, 1.432, 15.289], [7.057, 1.63, 23.551], [-0.005, 5.887, 19.871], [7.056, 8.348, 22.167], [1.805, 0.331, 23.92], [3.555, 1.626, 23.552], [8.873, 3.235, 18.452], [1.879, 9.717, 20.113], [3.134, 1.86, 15.29], [-0.12, 9.715, 18.41], [10.12, 9.271, 15.689], [10.296, 6.674, 14.537], [6.841, 7.259, 18.122], [1.527, 9.014, 13.472], [6.598, 5.831, 16.595], [7.28, 0.428, 15.675], [7.783, 5.85, 15.195], [8.206, 2.563, 12.813], [7.879, 1.571, 14.335], [1.439, 3.25, 13.731], [8.608, 0.499, 16.919], [0.835, 8.172, 15.011], [5.303, 8.481, 18.915], [8.969, 5.873, 13.574], [0.2, 3.293, 15.344], [1.816, 4.522, 20.344], [0.091, 0.303, 16.715], [5.422, 7.124, 15.76], [6.938, 9.695, 18.51], [1.82, 7.678, 16.373], [4.213, 9.416, 15.148], [3.482, 4.536, 18.449], [9.587, 2.911, 11.612], [2.636, 0.913, 12.949], [9.196, 4.035, 13.837]]}, "run_times": ["melt and quench of 2 cells with the learned potential PET-MAD, 64 runs (170 atoms): 3,146 to 6,176 s each on 4 vCPUs (AMD EPYC, Intel Xeon).", "r²SCAN relaxation, 128 runs (170 atoms): 121 to 944 s each on 16 vCPUs (AMD EPYC, Intel Xeon).", "HSE06 single point, 4 runs (170 atoms): 525 to 1,645 s each on 16 vCPUs (AMD EPYC, Intel Xeon)."]}